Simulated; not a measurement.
{"formula": "HfZnIn2", "space_group": "P4/mmm", "property": "optical response and colour of a metal", "method": {"name": "r²SCAN", "program": "dft", "known_error": "In our tests on 21 metals, its reflectance near 633 nm missed the measured one by 4 percentage points in the median, but by 19 to 28 in copper, TiN and AuAl₂, and in an earlier test by 38 in VN."}, "notes": ["The spectrum is that of independent particles, without local fields or spin–orbit coupling. The free electrons' damping isn't calculated, but taken as 0.1 eV. The transitions between bands are smeared by 0.1 eV, and their lifetimes, which would smooth peaks and dips, are left out.", "A reflectance is a flat surface's at normal incidence, and the colour is that of its mirror reflection in daylight. They and ε are means over polarisations. The film is free-standing and has that mean ε, and the sunlight is AM1.5G. The sphere is far smaller than the wavelength, and a value for a range is a mean over photon energy.", "The lowest plasmon is taken as the first energy at which ε₁ rises through zero with an ε₂ under 2, or under 5 if that zero is sharp. The strongest peak of energy loss can lie far higher. Over 8 eV ε₁ often grazes zero, so the plasmon can be many eV wide, and another zero could have counted. Its energy hasn't been tested against measurement."], "values": {"unscreened_plasma_energy_of_free_electrons_eV": 5.59, "polarisation_of_plasmon_and_onset": "none, as they are those of the mean ε", "lowest_plasmon_eV": 12.9, "interband_onset_eV": null, "reflectance_percent": {"450 nm": 61, "550 nm": 59, "633 nm": 57, "650 nm": 57}, "permittivity_at_633_nm": {"ε1": 8.6, "ε2": 30}, "interband_ε2": {"0.5 eV": 11, "0.75 eV": 15, "1 eV": 15, "1.25 eV": 13, "1.5 eV": 15, "2 eV": 30, "3 eV": 18, "5 eV": 13}, "colour_CIELAB": {"L*": 81, "a*": -1, "b*": -2, "C*": 2}, "sunlight_absorbed_by_an_opaque_piece_percent": 42, "daylight_through_a_10_nm_film_percent": 14, "width_of_hyperbolic_range_eV": 0.0, "absorption_of_a_small_sphere_in_water_um2_per_um3": {"400 to 700 nm": 10, "700 to 1350 nm": 5.5}, "mean_interband_ε2_from_800_to_2500_nm": 14}, "structure": {"cell": {"a": 4.299, "c": 4.264}, "sites": [["Hf", "1a", 0, 0, 0], ["Zn", "1c", 0.5, 0.5, 0], ["In", "2e", 0, 0.5, 0.5]], "relaxed_in": "r²SCAN", "starting_structure": "a calculated one from the Alexandria database"}, "ground_state": {"method": "r²SCAN", "program": "dft", "energy_above_hull_meV_per_atom": 35, "magnetic_order": "none"}, "notes_on_the_results": {"notes": ["The mean ε₁ first rises through zero at 1.15 eV, but with an ε₂ of 16 that is too damped to count as a plasmon. The lowest zero that is sharp, or has little loss, is the plasmon at 12.90 eV.", "Up to 8 eV, the mean ε₂ of the transitions between bands has a local peak of 30 at 2.2 eV. It is already over 1 at 0.3 eV, the lowest energy that is looked at, so no onset is given. A clear window, in which it stays under 1 just above the plasmon, is looked for only where the plasmon lies under 5 eV.", "Between 0.5 and 5 eV, a small sphere of it in water absorbs with its most prominent peak at 1.19 eV, where its cross-section for each volume is 7.5 μm² per μm³ and ε is 0.89 + 15i for the polarisation that absorbs most. By 5 eV that cross-section has risen further, to 41. The sphere's plasmon needs ε₁ near −3.5 and a small ε₂.", "From 2.32 eV to 2.41 eV, ε₁ is negative for one polarisation and positive for another. But to count as hyperbolic it has to be larger in size than ε₂ in both, and no such range is 0.05 eV wide. Within that stretch it comes nearest at 2.36 eV, where ε is 1.0 + 30i across c and −1.0 + 29i along c."]}, "run_times": {"this_property": ["r²SCAN single point with independent-particle optics (4 atoms, 686 k-points, 62 bands, k·p interpolation between the k-points): 49 s on 4 vCPUs (Intel Xeon)."]}}